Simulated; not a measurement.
{"formula": "Sr3Au2Sb2", "space_group": "C2/m", "property": "Mössbauer parameters", "of": {"nucleus": "121Sb"}, "method": {"name": "r²SCAN+rVV10", "program": "dft", "known_error": "In our tests its isomer shifts missed 16 measured ones by 0.5 mm/s on average, and its quadrupole couplings missed 83 measured ones of various elements, three of them Sb's, by 10% in the median."}, "notes": ["The parameters are for atoms at rest. Velocities are for the γ ray of 37.13 keV. The coupling is eQVzz, for the ground level's tabulated quadrupole moment Q of −543 mb (Stone, IAEA, INDC(NDS)-0833, 2021).", "The isomer shift is against InSb, from the density at the nucleus by a straight line that is fitted to the measured shifts of 16 sites. In our tests that line put InSb itself at +0.47 mm/s, and not at zero. How well it ranks similar crystals hasn't been tested.", "Spin–orbit coupling is left out, which can move the gradients at and beside Au and Sb. In our tests it moved some heavy elements' by next to nothing, and Bi's in Bi₂Se₃ by over half."], "structure": {"cell": {"a": 11.668, "b": 4.718, "c": 8.064, "beta": 109.56}, "sites": [["Sr", "2a", 0, 0, 0], ["Sr", "4i", 0.1677, 0, 0.6499], ["Au", "4i", 0.3134, 0, 0.0613], ["Sb", "4i", 0.4551, 0, 0.6684]], "relaxed_in": "r²SCAN+rVV10", "starting_structure": "a calculated one from the Alexandria database"}, "values": {"sites": {"Sb": {"isomer_shift_mm_per_s": 0.39, "quadrupole_coupling_mm_per_s": -13.17, "Vzz_1e21_V_per_m2": 30.0, "asymmetry": 0.63, "Vzz_axis": "at 80° to its shortest bond (to Au)"}}}, "ground_state": {"method": "r²SCAN+rVV10", "program": "dft", "energy_above_hull_meV_per_atom": 79, "magnetic_order": "none"}, "notes_on_the_results": {"notes": ["By Löwdin's projections, Sb's valence shell holds 1.53 s and 3.81 p electrons, of which the p orbital along the axis of Vzz holds 1.07 electrons, and the two across it 1.37 each on average. These counts move charge from anions to cations, so they compare only between sites with like neighbours, and to about 0.03 electron. In our tests such counts followed large changes of a gradient, but not always those of about 10%. In a few test crystals an s electron was worth about −19 mm/s of shift, and a p electron +1."]}, "run_times": {"this_property": ["r²SCAN+rVV10 single point with electric field gradients, 2 runs (7 atoms): 12 s (972 k-points) and 29 s (1,944 k-points) on 16 vCPUs (AMD EPYC).", "r²SCAN+rVV10 single point (7 atoms, 480 k-points): 17 s on 16 vCPUs (AMD EPYC).", "Together these used 15 vCPU-minutes."]}}